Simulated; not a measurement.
{"formula": "RhPd2Zn5", "space_group": "I4/mmm", "property": "electric field gradients and quadrupole couplings", "method": {"name": "r²SCAN", "program": "our DFT code", "known_error": "In our tests on 74 crystals, 83 quadrupole couplings of various elements lay typically 10% from the measured ones, and within 25% four times in five, though small ones can be far off."}, "notes": ["The gradients are for atoms at rest. Vzz is the tensor's principal value of largest size. A coupling is the size of eQVzz/h, for the isotope's tabulated quadrupole moment Q (Stone, IAEA, INDC(NDS)-0833, 2021). A site's number counts its element's sites in the structure's order.", "The gradient at Pd is what is left of large parts that cancel. In our repeats of gradients over 0.3 × 10²¹ V/m² that passed our other checks, our DFT code's and VASP's sizes differed by over a quarter at 3 of 36 sites of Pd and 12 of 55 of Pt."], "caution": "Some of these results are doubtful; see the notes after them.", "values": {"sites": {"Rh": {"Vzz_1e21_V_per_m2": -2.81, "asymmetry": 0.0}, "Pd": {"Vzz_1e21_V_per_m2": 7.71, "asymmetry": 0.0, "isotope": "105Pd", "quadrupole_coupling_size_MHz": 123, "highest_NQR_line_MHz": 36.9}, "Zn1": {"Vzz_1e21_V_per_m2": 5.53, "asymmetry": 0.0, "Vzz_axis": "along c", "isotope": "67Zn", "quadrupole_coupling_size_MHz": 16.3, "highest_NQR_line_MHz": 4.9}, "Zn2": {"Vzz_1e21_V_per_m2": 3.83, "asymmetry": 0.34, "Vzz_axis": "at right angles to c", "isotope": "67Zn", "quadrupole_coupling_size_MHz": 11.3, "highest_NQR_line_MHz": 3.32}}}, "structure": {"cell": {"a": 3.883, "c": 14.625}, "sites": [["Rh", "2a", 0, 0, 0], ["Pd", "4e", 0, 0, 0.246], ["Zn", "2b", 0, 0, 0.5], ["Zn", "8g", 0, 0.5, 0.1269]], "relaxed_in": "r²SCAN", "starting_structure": "a calculated one from the Alexandria database"}, "ground_state": {"method": "r²SCAN", "program": "our DFT code", "energy_above_hull_meV_per_atom": 40, "magnetic_order": "none"}, "notes_on_the_results": {"notes": ["At Rh and Pd, a coarser mesh of k-points may change the gradient by up to a quarter, or by 0.04 × 10²¹ V/m² where it is small."]}, "run_times": {"this_property": ["Our DFT code, r²SCAN single point with electric field gradients (8 atoms, 3,888 k-points): 18 s on 16 vCPUs (AMD EPYC).", "Our DFT code, r²SCAN single point with electric field gradients (8 atoms, 1,728 k-points): 28 s on 4 vCPUs (AMD EPYC).", "Together these used 6.7 vCPU-minutes."]}}